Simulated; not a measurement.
{"formula": "InSb", "space_group": "F-43m", "property": "the elastic constants, and the bulk, shear and Young's moduli, in a hybrid", "method": {"name": "small strains in a hybrid, starting from the crystal as relaxed in r²SCAN0", "program": "dft", "run_in": "r²SCAN0", "as_run": ["The DFT code strained the relaxed crystal in r²SCAN0. Its stresses aren't corrected for its coarse k-mesh, since r²SCAN's gap is so narrow that a strain may close it."], "in_general": "The crystal is strained slightly along each independent direction, in the hybrid that relaxed it and its own magnetic order. Each cell's atoms are relaxed on a coarse k-mesh, and r²SCAN's change of stress on a fine one corrects for that, except in a magnetic or correlated insulator, or where a strain nearly closes r²SCAN's gap. The moduli are Hill's means at 0 K. The DFT code relaxes the crystal and each strained cell's atoms, and gives the stresses. Our own scripts combine them and fit the constants."}, "caution": "Some of these results are doubtful; see the notes after them.", "values": {"bulk_modulus_in_GPa": 50, "shear_modulus_in_GPa": 26, "Young's_modulus_in_GPa": 66}, "structure": {"cell": {"a": 6.502}, "sites": [["In", "4a", 0, 0, 0], ["Sb", "4c", 0.25, 0.25, 0.25]], "relaxed_in": "r²SCAN0", "starting_structure": "a measured one from the Crystallography Open Database"}, "notes_on_the_results": {"notes": ["The DFT code strained the relaxed crystal in r²SCAN0. Its stresses aren't corrected for its coarse k-mesh, since r²SCAN's gap is so narrow that a strain may close it.", "Elastic constants in GPa (atoms relaxed under strains of about 1%): C₁₁ = 73.2, C₁₂ = 37.7, C₄₄ = 33.6.", "A polycrystal, by Hill's mean: bulk modulus 49.6 GPa, shear modulus 26.0 GPa, Young's modulus 66.4 GPa, Poisson's ratio 0.28."]}, "run_times": {"this_calculation": ["r²SCAN0 relaxation in a fixed cell for the elastic constants, 3 runs (2 atoms, 5×5×5 k-mesh): from 9 s (1 step) to 56 s (3 steps) on 16 vCPUs, summing to 1.7 min."]}}